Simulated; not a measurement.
{"formula": "CsRb2Pb2Br7", "space_group": "C2/m", "property": "refractive index and optical absorption", "method": {"name": "r²SCAN+rVV10 by independent particles, moved to HSE06's gap, without excitons, local fields, phonons or spin–orbit coupling", "program": "dft", "known_error": "In our tests on 54 crystals with direct gaps over 1.2 eV, it missed the refractive index measured below the gap by 3% on average, while Abbe numbers were about a quarter too high, and absorption near the edge was often only half the measured."}, "notes": ["If p, d or f levels of Pb form a band edge, spin–orbit coupling mixes them, which can shrink the spread between polarisations.", "The onsets share the error of HSE06's gap. In our tests on ten halides of Tl or Pb, HSE06 without spin–orbit coupling missed the measured gap by 0.3 eV on average, either way.", "If this is a halide perovskite, its gap with the coupling is far too narrow: in our tests by 0.5 eV with germanium, and in static cubic cells by 1.1 to 2.1 with tin and 1.5 with lead.", "Coordinates of k are in the reciprocal axes of the conventional cell.", "The remaining notes are on the crystal's structure and ground state.", "Without spin–orbit coupling, the gap in r²SCAN+rVV10 of a halide of Tl or Pb is typically about 10% too narrow.", "With spin–orbit coupling a gap in r²SCAN+rVV10 is usually too narrow, so it needn't be nearer the real one than the gap without."], "caution": "Some of these results are doubtful; see the notes after them.", "structure": {"cell": {"a": 8.324, "b": 8.286, "c": 14.802, "beta": 105.02}, "sites": [["Cs", "2a", 0, 0, 0], ["Rb", "4i", 0.1355, 0, 0.3551], ["Pb", "4i", 0.4057, 0, 0.7897], ["Br", "2b", 0, 0.5, 0], ["Br", "4i", 0.2737, 0, 0.5871], ["Br", "8j", 0.1689, 0.2562, 0.8019]], "relaxed_in": "r²SCAN+rVV10", "starting_structure": "a calculated one from the Alexandria database"}, "values": {"refractive_index_at_long_wavelengths": 1.95, "electronic_permittivity": 3.82, "refractive_index_at_589_nm": 2.09, "refractive_index_at_589_nm_by_polarisation": {"nearly perpendicular to the ab plane": 2.01, "along b": 2.13, "at 6° from a": 2.13}, "birefringence_at_long_wavelengths": 0.056, "birefringence_at_589_nm": 0.115, "abbe_number": null, "onset_of_direct_absorption_at_1_per_μm_eV": 2.61, "onset_above_band_gap_eV": 0.01, "onset_of_direct_absorption_at_10_per_μm_eV": 3.22, "direct_absorption_at_589_nm_per_μm": 0, "efficiency_of_an_ideal_solar_cell_0.5_μm_thick_by_direct_absorption_percent": 10.3}, "ground_state": {"method": "r²SCAN+rVV10", "program": "dft", "energy_above_hull_meV_per_atom": 53, "magnetic_order": "none"}, "notes_on_the_results": {"notes": ["Every transition is moved up by 0.28 eV, which makes the least direct gap 2.61 eV, as in HSE06. That is also its band gap, to within 0.02 eV.", "The transition across r²SCAN+rVV10's least direct gap, at the zone-boundary point k = (0, 1, 0), is allowed: its Kane energy 2|p|²/m is 3.38 eV, as a mean over polarisations. Another strong transition lies only 0.04 eV higher, and isn't counted.", "Some polarisation reaches 1 per μm at 2.61 eV, and at 3.39 eV all of them do, a spread of 0.79 eV. The first polarisation lies at 5° from a and the last nearly perpendicular to the ab plane, 87° apart.", "Up to 10 eV, the mean ε₂, smoothed by 0.1 eV, has peaks of 4.4 at 5.0 eV and 2.9 at 8.1 eV.", "The mean index rises by 0.1958 from 656 to 486 nm, for an Abbe number of 5.6, which doesn't count, since the crystal absorbs at or near those wavelengths.", "Sunlight (AM1.5G) offers 5.0 mA/cm² above the band gap of 2.60 eV, of which a film 500 nm thick on a mirror, with no reflection at its front, absorbs 4.9. With only the radiative loss of a perfect absorber with that gap, a film's efficiency would be 10.3%.", "Spin–orbit coupling, which is left out, narrows the least direct gap by 0.98 eV, and may move the onsets by as much. The absorption at 589 nm could then be much stronger. A solar cell's efficiency could be far from this one."]}, "run_times": {"this_property": ["HSE06 single point with band energies (12 atoms, 30 k-points, bands at 2 k-points): 14 s on 32 vCPUs (AMD EPYC).", "r²SCAN+rVV10 single point with independent-particle optics (12 atoms, 48 k-points, 24-point k-mesh for the optics, 134 bands, k·p interpolation between the k-points): 37 s on 4 vCPUs (AMD EPYC).", "r²SCAN+rVV10 single point with independent-particle optics (12 atoms, 48 k-points, 1 k-point for the optics, 27 empty bands): 18 s on 4 vCPUs (AMD EPYC).", "Together these used 11 vCPU-minutes."]}}